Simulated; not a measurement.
{"formula": "Ti10AuSn6", "space_group": "P-31m", "property": "electric field gradients and quadrupole couplings", "method": {"name": "r²SCAN", "program": "dft", "known_error": "In our tests on 74 crystals, none a known magnet or with a U, 83 quadrupole couplings lay typically 10% from the measured ones, but small ones can be far off, and in four salts with nearly degenerate d orbitals Fe's Mössbauer splittings were mostly 1.6 to 3 times too large."}, "notes": ["Spin–orbit coupling is left out, which can move the gradients at and beside Au and Sn. In our tests it moved some heavy elements' by next to nothing, and Bi's in Bi₂Se₃ by over half.", "The gradients are those of the magnetic state, whose order, uneven filling of the orbitals or slight distortion can give a site a gradient or an asymmetry that the structure's symmetry forbids.", "The remaining notes are on the crystal's structure and ground state.", "r²SCAN can give a metal moments that are too large, or that the real one lacks, and can choose the wrong order."], "caution": "Some of these results are doubtful; see the notes after them.", "structure": {"cell": {"a": 8.156, "c": 5.602}, "sites": [["Ti", "2c", "1/3", "2/3", 0], ["Ti", "2d", "1/3", "2/3", 0.5], ["Ti", "6k", 0.2666, 0, 0.2749], ["Au", "1a", 0, 0, 0], ["Sn", "6k", 0.3851, 0, 0.7593]], "relaxed_in": "r²SCAN", "starting_structure": "a guess, made by putting other elements into another crystal's structure, and relaxing or resizing it with learned potentials"}, "values": {"sites": null}, "ground_state": {"method": "r²SCAN", "program": "dft", "energy_above_hull_meV_per_atom": 8, "magnetic_order": "ferromagnetic"}, "notes_on_the_results": {"notes": ["The gradients are for atoms at rest. Vzz is the tensor's principal value of largest size, in 10²¹ V/m², and η its asymmetry. C_Q is the size of eQVzz/h, for ¹⁹⁷Au, which has spin 3/2 and Q = +547 mb (Stone, IAEA, INDC(NDS)-0833, 2021). A site's number counts its element's sites in the structure's order. None is given as a value, since a gradient at Au didn't settle.", "The gradient at Au didn't settle, since its Vzz of about −0.11 changes by 0.08 on a coarser mesh of k-points.", "Vzz at other sites: Ti1 −2.04, Ti2 −1.98, Ti3 +1.47, Sn +10.7.", "At another element's site that isn't called unsure, a coarser mesh of k-points may change the gradient by up to a quarter, or by 0.04 × 10²¹ V/m² where it is small."]}, "run_times": {"this_property": ["r²SCAN single point with electric field gradients, with its SCF unconverged (17 atoms, 768 k-points, spin-polarised, 800 eV cutoff): 12 min on 16 vCPUs (AMD EPYC).", "r²SCAN single point with electric field gradients, 2 runs (17 atoms, spin-polarised, 800 eV cutoff): 2.5 min (324 k-points) and 4.8 min (768 k-points) on 16 vCPUs (AMD EPYC).", "Together these used 5.2 vCPU-hours."]}}